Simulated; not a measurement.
{"formula": "Ni9AlSn2", "space_group": "P4/mmm", "property": "Bader charges", "method": {"name": "r²SCAN, with Bader's analysis of the density", "program": "our DFT code", "known_error": "In our tests on over 100 crystals, our DFT code's and VASP's mean charges of an element differed by 0.01 e in the median, and by about 0.3 e at most, in perchlorates, where our DFT code's match a calculation with all the electrons."}, "notes": ["Sites are numbered by element in the order of the structure's list, and are given only where an element's atoms differ by 0.05 e or more.", "A Bader charge is not an oxidation state: in a salt it's usually smaller, and in an alloy it also counts how the atoms share the space.", "Our own script averages the atoms' charges, and gives any maximum of the density on a bond between two like atoms of a non-metal or metalloid to those atoms.", "Electrons between the atoms, as in an electride, count as an atom's unless the density has a maximum there.", "The values leave out spin–orbit coupling."], "caution": "The crystal's structure or ground state is in some doubt; see the notes after the results.", "values": {"mean_charges_e": {"Ni": -0.35, "Al": 2.0, "Sn": 0.58}, "charges_of_unlike_sites_e": {"Ni1": -0.45, "Ni2": -0.19, "Ni3": -0.22, "Ni4": -0.47}, "mean_basin_volumes_Å3": {"Ni": 12.2, "Al": 5.2, "Sn": 14.6}}, "structure": {"cell": {"a": 3.648, "c": 10.846}, "sites": [["Ni", "1a", 0, 0, 0], ["Ni", "2e", 0, 0.5, 0.5], ["Ni", "2g", 0, 0, 0.3289], ["Ni", "4i", 0, 0.5, 0.1546], ["Al", "1c", 0.5, 0.5, 0], ["Sn", "2h", 0.5, 0.5, 0.3276]], "relaxed_in": "r²SCAN", "starting_structure": "a calculated one from the Alexandria database"}, "ground_state": {"method": "r²SCAN", "program": "our DFT code", "energy_above_hull_meV_per_atom": 11, "magnetic_order": "antiferromagnetic", "kind_of_order_is_decided_in_this_method": false}, "notes_on_the_results": {"notes": ["The remaining notes are on the crystal's structure and ground state.", "The magnetic order is undecided, since the lowest states are too close to rank with confidence. DFT often gives a metal weak moments that the real one lacks, so this one's may not be real."]}, "run_times": {"this_property": ["Our DFT code, r²SCAN single point with Bader charges (24 atoms, 392 k-points, spin-polarised): 74 s on 16 vCPUs (AMD EPYC)."]}}